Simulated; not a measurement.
{"formula": "TmAgSe2", "space_group": "P2_12_12_1", "property": "point defect", "of": {"defect": "Se vacancy", "site": ["Se", "4a", 0.2271, 0.585, 0.7258]}, "method": {"name": "HSE06 supercell at one k-point, with the atoms held where r²SCAN left them after a search in PBEsol, and corrected for its size", "program": "VASP 6.6.1, with our DFT code for the band gap and the permittivities, and pydefect 0.10.1 for the correction", "known_error": "Seven anion vacancies' levels were 0.5 eV from measured ones on average."}, "notes": ["Only the nearest neighbours are listed, so longer bonds may be left out.", "The remaining notes are on the crystal's structure and ground state.", "Tm is calculated as trivalent, with its 4f electrons held in the core, so their moment and levels are left out. Its PAW file is pslibrary's, regenerated with an added f projector that was set by agreement with VASP.", "Tm's empty 4f level may really lie below the conduction band, and narrow the gap.", "r²SCAN puts Cu's and Ag's filled d levels too high, so such a compound's gap is typically 0.6 to 1.1 eV too narrow, and can close."], "caution": "Some of these results are doubtful; see the notes after them.", "values": {"host_band_gap_eV": 2.05, "stable_charges": [2, 0], "further_charges_may_be_stable": true, "transition_levels": [{"charges": "+2/0", "above_valence_band_eV": 0.75, "below_conduction_band_eV": 1.3}]}, "structure": {"cell": {"a": 4.169, "b": 6.803, "c": 13.614}, "sites": [["Ag", "4a", 0.0122, 0.208, 0.3761], ["Tm", "4a", 0.2275, 0.7098, 0.3715], ["Se", "4a", 0.2271, 0.585, 0.7258], ["Se", "4a", 0.2324, 0.9846, 0.5276]], "relaxed_in": "r²SCAN", "starting_structure": "a calculated one from the Materials Project"}, "ground_state": {"method": "r²SCAN", "program": "our DFT code", "energy_above_hull_meV_per_atom": 5, "magnetic_order_without_4f_moments": "none"}, "notes_on_the_results": {"notes": ["Charges from +2 to 0 were calculated, in a supercell of 64 atoms whose images lie 10.8 Å apart. There, at one mean-value k-point, away from Γ, VASP relaxed seven defect structures with PBEsol, and then, with r²SCAN, the best at each charge that the defect held. A relaxation stops, often at its first step in the second functional, once it is predicted to gain under 4 meV more in the first or 8 meV in the second, and that gain is counted. One that runs out of steps may have up to 50 meV left. The size correction (after Kumagai and Oba) uses a static permittivity of 14.7 to 17.6 by axis. Of two sites it is on the one that is lowest at a charge of +2, by 0.18 eV in PBEsol. Its other charges were started only there, and on another site its levels may differ.", "VASP then ran HSE06 on two of the defect's structures and on the perfect cell, with the atoms held. Those are the states that were stable in r²SCAN or might become so, and the hybrid hasn't tested any other charge. The valence-band top is the perfect cell's highest level, moved by r²SCAN's step from its k-point to the true top, and the gap of 2.1 eV is HSE06's by our DFT code. The 4f electrons of Tm are held in the core, so any band edge, level or trapping that they would bring is left out.", "As the Fermi level rises through the gap, the defect's charge seems to go from +2 to 0. (+2/0) lies 0.75 eV above the valence-band top and 1.30 eV below the conduction-band bottom. It takes more than one electron at once, and there the charge +1 lies at most 0.75 eV higher (which is what a free hole adds to the charge of 0), so the size of any negative U isn't known. No negative state was found to be stable in the gap.", "Counting from the valence-band top, the study from r²SCAN's energies, in the same gap, has (+2/0) at 0.58 eV.", "At a charge of +2, one Ag atom nearby moves 1.5 Å away from the site, and then has 4 Se at 2.66 to 2.73 Å and 2 Ag at 2.90 to 3.07 Å, while one other Ag atom moves 0.9 Å away from the site. At a charge of 0, one Ag atom nearby moves 1.6 Å towards the site, and then has 2 Ag at 2.71 to 3.29 Å, 2 Se at 2.95 to 3.10 Å and 3 Tm at 3.10 to 3.35 Å, while one other Ag atom moves 1.3 Å towards the site.", "No run was made at a negative charge, since the search stops where PBEsol shows no level of the defect's own for more electrons, so such a state isn't ruled out.", "The study in r²SCAN has these doubts, which the hybrid hasn't tested. A separate search, for the crystal's doping limits, found this defect lower, with a formation energy at the valence-band top of 6.28 eV at a charge of −2, though perhaps on another site. So a stable charge or a level may be missing or wrong here.", "The remaining notes are on the crystal's structure and ground state.", "The crystal lies 5 meV per atom above another structure of this formula, one built by analogy with a form of TmAgTe₂, in space group P-42_1m."]}, "run_times": {"this_property": ["Our DFT code, r²SCAN single point (16 atoms, 24 k-points): 23 s on 4 vCPUs (AMD EPYC).", "Our DFT code, HSE06 single point with band energies (16 atoms, 24 k-points, bands at 2 k-points): 3.6 min on 16 vCPUs (AMD EPYC).", "Our DFT code, r²SCAN single point with band energies (16 atoms, 64 k-points, bands at 4 k-points): 29 s on 4 vCPUs (AMD EPYC).", "Our DFT code, r²SCAN DFPT Γ-point phonons, permittivity and Born charges with their ground state (16 atoms, 48 k-points, 960-point k-mesh for the field's response in a reduced basis): 4.7 min on one H100 GPU.", "pydefect, finite-size charge corrections, 7 runs: 2 to 3 s each on 4 vCPUs, summing to 16 s.", "Its runs, timed or not, include those on the perfect crystal, and the semilocal search for the defect's structures."]}}